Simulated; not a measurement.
{"material": "YNi₃ on 4H-SiC(0001)", "family": "contacts to silicon carbide", "design": {"semiconductor": "4H-SiC", "face": "(0001)", "contact": "YNi3"}, "name": "YNi₃ on 4H-SiC(0001)", "semiconductor": "4H-SiC", "semiconductor_face": "(0001)", "contact": "YNi3", "contact_structure": "relaxed from COD 2310248", "contact_space_group": "R-3m", "spin": "none, so any magnetic order is left out", "terminating_element": null, "segregated_element": null, "method": "Periodic cells of alternating semiconductor and contact, each with two interfaces and its own orientation of the contact, which takes the strain. The learned potential PET-MAD chose each cell's endings and arrangement. Our DFT code then relaxed all but the semiconductor's middle in r²SCAN (PAW, 480 eV). A barrier joins r²SCAN's Fermi level to the bulk's HSE06 band edges through the electrostatic potential in that middle, with spin–orbit coupling in the valence edge. It is the named face's, and the interface energy is the mean of that face's and the opposite one's. The interface energy is against the bulk semiconductor and the strained contact, whose strain energy is the learned potential's, at the chemical potentials given, which are in the middle of any range that is left free, and against the pure element for any added atoms. That with no reservoir has each cell at the potentials that favour it least, of those that the two crystals allow. A relaxation has settled once its forces are under 0.12 eV/Å and the next step promises under 0.03 eV, or once they are under 0.35 eV/Å and two steps have gained under 0.03 eV.", "check_against_measurements": {"summary": "This method failed its comparison with measurements on such contacts. Against 8 published barriers of cleanly laid or reacted contacts on bare 6H-SiC, it was 0.39 eV off (root mean square), and 0.18 eV too high on average. Seven more, on oxygen-covered 3C-SiC, were 0.71 eV too low. Over all 15, the difference between two contacts was 0.51 eV off, which is worse than the 0.41 eV of predicting none, and had the right sign in only 12 of 23 pairs that differ by 0.2 eV or more. Most compounds, and interface energies, are unchecked. The calculated gaps are 0.11 to 0.14 eV under the measured ones in Hara's thesis (Kyoto University). So these values are this method's, and aren't known to be a real contact's.", "properties": {}}, "notes": ["with one cell, the barrier is that of the arrangement found, and another search could give a different one", "on this polar face the barrier is rough, as the potential's slope in the semiconductor's middle is followed in a straight line to the face", "every interface is clean and at 0 K; the search lets the outer 3 to 4 Å of each crystal mix, which for a reactive metal can take up most or all of the contact, as that may be only 11 Å thick", "the search is short and can miss the lowest arrangement, and the barriers have no image lowering or band bending", "the k-mesh is shifted to leave out the zone's centre, so states at a band's very edge aren't sampled; a negative barrier means that the Fermi level lies in the band, and its size is rough", "VASP supplied the band edges' small steps from the k-mesh to the true extrema, and the spin–orbit shift", "the search could add or remove outer atoms, so the element that meets the contact needn't be the one that usually ends this face"], "electron_barrier_eV": 1.44, "hole_barrier_eV": 1.69, "hse06_band_gap_eV": 3.14, "interface_energy_J_per_m2": 1.0, "interface_energy_with_no_reservoir_J_per_m2": 1.53, "values_are": "means over the cells", "cells_without_a_result": 0, "barrier_standard_error_eV": 0.27, "barrier_standard_error_is": "from the 0.27 eV by which such a contact's cells usually scatter", "chemical_potentials_against_the_elements_eV": {"Si": -0.36, "C": -0.36, "Y": -0.72, "Ni": -0.24}, "cells": [{"contact_face": "(0001)", "contact_strains_percent": [-4.7, -4.7], "area_angstrom2": 57.4, "formula": "C63Ni67Si71Y21", "electron_barrier_eV": 1.44, "hole_barrier_eV": 1.69, "interface_energy_J_per_m2": 1.0, "rough_electron_barrier_at_the_opposite_face_eV": 1.08, "k_mesh": [4, 4, 1], "largest_force_eV_per_angstrom": 0.053, "relaxation_settled": true, "thickest_mixed_layer_angstrom": 0.3, "contact_atoms": 88, "contact_atoms_over_3.6_angstrom_from_the_semiconductors": 63, "structure_from_the_learned_potential": {"lattice_angstrom": [[-1.538, 7.991, 0.0], [-6.152, -5.327, 0.0], [-0.057, 1.674, 45.105]], "species": ["Y", "Y", "Y", "Ni", "Ni", "Ni", "Ni", "Ni", "Ni", "Ni", "Ni", "Ni", "Ni", "Ni", "Ni", "Ni", "Ni", "Ni", "Si", "Si", "Si", "Si", "Si", "Si", "Si", "C", "C", "C", "C", "C", "C", "C", "Si", "Si", "Si", "Si", "Si", "Si", "Si", "C", "C", "C", "C", "C", "C", "C", "Si", "Si", "Si", "Si", "Si", "Si", "Si", "C", "C", "C", "C", "C", "C", "C", "Si", "Si", "Si", "Si", "Si", "Si", "Si", "C", "C", "C", "C", "C", "C", "C", "Si", "Si", "Si", "Si", "Si", "Si", "Si", "C", "C", "C", "C", "C", "C", "C", "Si", "Si", "Si", "Si", "Si", "Si", "Si", "C", "C", "C", "C", "C", "C", "C", "Si", "Si", "Si", "Si", "Si", "Si", "Si", "C", "C", "C", "C", "C", "C", "C", "Si", "Si", "Si", "Si", "Si", "Si", "Si", "C", "C", "C", "C", "C", "C", "C", "Si", "Si", "Si", "Si", "Si", "Si", "Si", "C", "C", "C", "C", "C", "C", "C", "Si", "Si", "Si", "Si", "Si", "Si", "Si", "Ni", "Ni", "Ni", "Si", "Ni", "Y", "Y", "Y", "Ni", "Ni", "Ni", "Ni", "Ni", "Ni", "Ni", "Ni", "Ni", "Y", "Y", "Y", "Ni", "Ni", "Ni", "Y", "Y", "Y", "Ni", "Ni", "Ni", "Ni", "Ni", "Ni", "Ni", "Ni", "Ni", "Ni", "Ni", "Ni", "Y", "Y", "Y", "Ni", "Ni", "Ni", "Ni", "Ni", "Ni", "Ni", "Ni", "Ni", "Ni", "Ni", "Ni", "Y", "Y", "Y", "Ni", "Ni", "Ni", "Y", "Y", "Y", "Ni", "Ni", "Ni", "Ni", "Ni", "Ni", "Ni", "Ni", "Ni"], "cartesian_positions_angstrom": [[-4.302, -3.5, -15.77], [-2.513, 0.691, -15.771], [-7.037, 0.146, -15.769], [-6.156, -5.327, -15.686], [-4.618, -0.888, -15.68], [-3.08, 3.551, -15.701], [-0.768, 2.763, -15.617], [-3.552, 5.949, -15.62], [-4.919, 1.944, -15.619], [-3.402, -1.579, -13.632], [-5.821, -1.598, -13.63], [-4.626, 0.505, -13.632], [-0.408, 1.382, -13.615], [-2.538, 6.945, -13.617], [-6.291, 2.318, -13.615], [-2.015, 4.417, -13.583], [-4.362, 4.034, -13.582], [-2.856, 2.194, -13.582], [-2.731, 0.178, -12.42], [-6.481, 0.208, -12.42], [-4.633, -3.057, -12.42], [-1.284, 2.837, -12.22], [-4.591, 2.353, -12.22], [-3.357, 5.459, -12.22], [-0.004, -0.004, -12.021], [-6.206, 0.034, -10.479], [-3.018, 0.026, -10.479], [-4.62, -2.733, -10.479], [-3.13, 5.341, -10.364], [-4.603, 2.607, -10.364], [-1.498, 2.698, -10.364], [-7.691, 2.66, -10.224], [-4.614, -0.891, -9.931], [-4.639, 4.406, -9.766], [-1.554, 4.474, -9.766], [-3.037, 1.768, -9.766], [-1.569, -0.887, -9.706], [-6.142, 1.746, -9.707], [-6.135, -3.532, -9.706], [-4.615, -0.89, -7.974], [-4.623, 4.425, -7.884], [-1.544, 4.452, -7.884], [-3.061, 1.772, -7.884], [-1.552, -0.89, -7.845], [-6.145, -3.543, -7.845], [-6.146, 1.762, -7.846], [-4.6, 0.87, -7.257], [-6.145, -1.759, -7.256], [-3.097, -1.781, -7.258], [-3.075, 3.55, -7.245], [-6.149, 3.545, -7.221], [-1.536, 0.89, -7.22], [-1.543, 6.213, -7.22], [-1.536, 0.89, -5.34], [-3.076, 3.551, -5.355], [-6.148, -1.768, -5.361], [-1.542, 6.215, -5.34], [-3.085, -1.778, -5.362], [-4.608, 0.88, -5.361], [-6.15, 3.548, -5.34], [-6.149, -3.547, -4.721], [-1.538, 4.438, -4.722], [-4.614, -0.889, -4.721], [-6.148, 1.77, -4.721], [-1.544, -0.889, -4.721], [-3.077, 1.775, -4.722], [-4.614, 4.44, -4.721], [-6.152, -3.552, -2.836], [-1.538, 4.44, -2.836], [-4.614, -0.888, -2.836], [-6.152, 1.776, -2.836], [-1.538, -0.888, -2.836], [-3.076, 1.776, -2.836], [-4.614, 4.44, -2.836], [-4.614, -2.664, -2.205], [-6.152, 0.0, -2.205], [-3.076, 0.0, -2.205], [-4.614, 2.664, -2.205], [0.0, 0.0, -2.205], [-1.538, 2.664, -2.205], [-3.076, 5.327, -2.205], [-4.614, -2.664, -0.312], [-6.152, 0.0, -0.312], [-3.076, 0.0, -0.312], [-4.614, 2.664, -0.312], [0.0, 0.0, -0.312], [-1.538, 2.664, -0.312], [-3.076, 5.327, -0.312], [-6.152, -3.552, 0.312], [-1.538, 4.44, 0.312], [-4.614, -0.888, 0.312], [-6.152, 1.776, 0.312], [-1.538, -0.888, 0.312], [-3.076, 1.776, 0.312], [-4.614, 4.44, 0.312], [-6.152, -3.552, 2.199], [-1.538, 4.44, 2.199], [-4.614, -0.888, 2.199], [-6.152, 1.776, 2.199], [-1.538, -0.888, 2.199], [-3.076, 1.776, 2.199], [-4.614, 4.44, 2.199], [-1.538, 0.888, 2.83], [-3.076, 3.552, 2.83], [-6.152, -1.776, 2.83], [-1.538, 6.215, 2.83], [-3.076, -1.776, 2.83], [-4.614, 0.888, 2.83], [-6.152, 3.552, 2.83], [-1.546, 0.896, 4.724], [-3.071, 3.55, 4.732], [-6.142, -1.768, 4.724], [-1.537, 6.22, 4.731], [-3.079, -1.778, 4.73], [-4.612, 0.889, 4.732], [-6.153, 3.543, 4.725], [-6.153, -3.547, 5.329], [-1.527, 4.443, 5.344], [-4.608, -0.88, 5.364], [-6.145, 1.769, 5.363], [-1.546, -0.879, 5.338], [-3.084, 1.777, 5.367], [-4.617, 4.428, 5.343], [-6.155, -3.542, 7.2], [-1.546, -0.872, 7.222], [-4.619, 4.425, 7.229], [-1.524, 4.444, 7.233], [-6.142, 1.765, 7.27], [-4.601, -0.877, 7.275], [-3.092, 1.778, 7.283], [-3.08, 5.333, 7.799], [-7.688, 2.68, 7.824], [-4.62, -2.671, 7.842], [-1.533, 2.663, 7.852], [-6.146, -0.012, 7.916], [-3.059, 0.004, 7.922], [-4.63, 2.674, 7.93], [-3.087, 5.345, 9.653], [-6.133, -5.288, 9.674], [-4.635, -2.677, 9.704], [-1.542, 2.656, 9.733], [-6.155, -0.046, 9.884], [-3.023, -0.0, 9.906], [-4.652, 2.694, 9.917], [-1.651, 4.409, 10.36], [-1.378, -0.942, 10.394], [-4.611, 4.577, 10.431], [-3.059, 1.831, 10.431], [-6.265, 1.761, 10.462], [-4.556, -0.979, 10.464], [-6.149, -3.551, 10.475], [-2.999, 5.03, 12.344], [-4.112, -2.294, 12.403], [-1.524, 7.218, 12.4], [-2.214, 2.82, 12.709], [-6.311, -3.548, 12.717], [-6.271, -0.483, 12.813], [-2.634, -0.047, 12.813], [-5.116, 3.014, 12.854], [-2.883, -2.348, 14.546], [-2.121, 6.137, 14.568], [-2.87, 3.914, 14.653], [-5.95, -4.99, 14.646], [-5.17, -2.752, 14.675], [-3.646, 1.676, 14.775], [-1.338, 2.105, 14.769], [-4.41, -0.55, 14.865], [-5.95, 1.252, 14.875], [-5.192, 3.507, 16.16], [-6.767, -1.007, 16.157], [-2.068, -0.141, 16.142], [-2.632, 2.571, 16.887], [-4.15, -1.897, 16.89], [-7.264, 1.675, 16.887], [-6.222, -3.654, 17.612], [-3.138, 5.222, 17.624], [-4.674, 0.785, 17.589], [-1.604, 3.449, 19.041], [-3.141, -0.992, 19.034], [-6.219, 2.559, 19.026], [-2.374, 1.23, 19.026], [-3.91, -3.211, 19.042], [-6.984, 0.343, 19.033], [-3.911, 3.004, 19.034], [-5.446, -1.435, 19.026], [-0.835, -0.546, 19.042], [-5.193, 3.446, 21.046], [-6.725, -0.99, 21.045], [-2.117, -0.1, 21.046], [-6.216, -3.653, 21.06], [-3.139, 5.225, 21.06], [-4.678, 0.786, 21.053], [-2.628, 2.557, 21.068], [-4.166, -1.876, 21.069], [-7.238, 1.675, 21.069], [-6.216, 2.563, 23.086], [-1.601, 3.448, 23.079], [-3.142, -0.988, 23.08], [-3.911, -3.211, 23.08], [-6.982, 0.342, 23.079], [-2.371, 1.228, 23.085], [-3.911, 3.003, 23.08], [-5.449, -1.434, 23.085], [-0.834, -0.544, 23.081], [-6.215, -3.655, 24.514], [-3.139, 5.224, 24.494], [-4.678, 0.785, 24.511], [-5.183, 3.452, 25.235], [-6.734, -0.988, 25.234], [-2.114, -0.11, 25.235], [-2.624, 2.548, 25.946], [-4.174, -1.875, 25.946], [-7.231, 1.679, 25.946], [-4.152, 4.345, 27.356], [-5.729, -0.092, 27.409], [-1.082, 0.756, 27.403], [-4.91, 2.135, 27.41], [-6.498, -2.313, 27.404], [-1.855, -1.449, 27.358], [-4.911, -4.078, 27.404], [-1.87, 4.786, 27.358], [-3.391, 0.312, 27.41]]}, "structure_relaxed_in_r2scan": {"lattice_angstrom": [[-1.538, 7.991, 0.0], [-6.152, -5.327, 0.0], [-0.055, 1.668, 45.145]], "species": ["Y", "Y", "Y", "Ni", "Ni", "Ni", "Ni", "Ni", "Ni", "Ni", "Ni", "Ni", "Ni", "Ni", "Ni", "Ni", "Ni", "Ni", "Si", "Si", "Si", "Si", "Si", "Si", "Si", "C", "C", "C", "C", "C", "C", "C", "Si", "Si", "Si", "Si", "Si", "Si", "Si", "C", "C", "C", "C", "C", "C", "C", "Si", "Si", "Si", "Si", "Si", "Si", "Si", "C", "C", "C", "C", "C", "C", "C", "Si", "Si", "Si", "Si", "Si", "Si", "Si", "C", "C", "C", "C", "C", "C", "C", "Si", "Si", "Si", "Si", "Si", "Si", "Si", "C", "C", "C", "C", "C", "C", "C", "Si", "Si", "Si", "Si", "Si", "Si", "Si", "C", "C", "C", "C", "C", "C", "C", "Si", "Si", "Si", "Si", "Si", "Si", "Si", "C", "C", "C", "C", "C", "C", "C", "Si", "Si", "Si", "Si", "Si", "Si", "Si", "C", "C", "C", "C", "C", "C", "C", "Si", "Si", "Si", "Si", "Si", "Si", "Si", "C", "C", "C", "C", "C", "C", "C", "Si", "Si", "Si", "Si", "Si", "Si", "Si", "Ni", "Ni", "Ni", "Si", "Ni", "Y", "Y", "Y", "Ni", "Ni", "Ni", "Ni", "Ni", "Ni", "Ni", "Ni", "Ni", "Y", "Y", "Y", "Ni", "Ni", "Ni", "Y", "Y", "Y", "Ni", "Ni", "Ni", "Ni", "Ni", "Ni", "Ni", "Ni", "Ni", "Ni", "Ni", "Ni", "Y", "Y", "Y", "Ni", "Ni", "Ni", "Ni", "Ni", "Ni", "Ni", "Ni", "Ni", "Ni", "Ni", "Ni", "Y", "Y", "Y", "Ni", "Ni", "Ni", "Y", "Y", "Y", "Ni", "Ni", "Ni", "Ni", "Ni", "Ni", "Ni", "Ni", "Ni"], "cartesian_positions_angstrom": [[-4.311, -3.49, -15.752], [-2.504, 0.679, -15.746], [-7.029, 0.143, -15.752], [-6.143, -5.334, -15.702], [-4.612, -0.882, -15.71], [-3.083, 3.545, -15.726], [-0.773, 2.759, -15.632], [-3.545, 5.947, -15.636], [-4.925, 1.944, -15.637], [-3.407, -1.575, -13.625], [-5.811, -1.598, -13.63], [-4.622, 0.504, -13.622], [-0.384, 1.4, -13.619], [-2.565, 6.958, -13.615], [-6.282, 2.279, -13.62], [-2.005, 4.417, -13.573], [-4.365, 4.051, -13.565], [-2.865, 2.196, -13.571], [-2.736, 0.168, -12.411], [-6.465, 0.197, -12.408], [-4.636, -3.035, -12.402], [-1.296, 2.823, -12.211], [-4.601, 2.376, -12.211], [-3.334, 5.456, -12.209], [0.006, 0.002, -12.033], [-6.206, 0.035, -10.471], [-3.015, 0.028, -10.474], [-4.617, -2.728, -10.468], [-3.124, 5.341, -10.356], [-4.601, 2.612, -10.358], [-1.498, 2.698, -10.357], [-7.687, 2.663, -10.229], [-4.612, -0.888, -9.928], [-4.635, 4.411, -9.766], [-1.551, 4.472, -9.766], [-3.039, 1.77, -9.768], [-1.563, -0.885, -9.712], [-6.14, 1.75, -9.711], [-6.135, -3.531, -9.71], [-4.615, -0.888, -7.966], [-4.624, 4.427, -7.879], [-1.545, 4.453, -7.879], [-3.061, 1.774, -7.88], [-1.551, -0.887, -7.844], [-6.146, -3.542, -7.843], [-6.147, 1.764, -7.843], [-4.602, 0.874, -7.258], [-6.146, -1.758, -7.258], [-3.095, -1.779, -7.258], [-3.077, 3.552, -7.246], [-6.15, 3.547, -7.225], [-1.536, 0.892, -7.225], [-1.544, 6.215, -7.225], [-1.537, 0.89, -5.34], [-3.077, 3.552, -5.352], [-6.148, -1.767, -5.358], [-1.542, 6.216, -5.34], [-3.086, -1.777, -5.358], [-4.608, 0.88, -5.358], [-6.151, 3.548, -5.34], [-6.15, -3.548, -4.723], [-1.538, 4.44, -4.723], [-4.614, -0.888, -4.722], [-6.149, 1.771, -4.723], [-1.543, -0.888, -4.723], [-3.076, 1.775, -4.723], [-4.615, 4.44, -4.723], [-6.152, -3.552, -2.836], [-1.538, 4.44, -2.836], [-4.614, -0.888, -2.836], [-6.152, 1.776, -2.836], [-1.538, -0.888, -2.836], [-3.076, 1.776, -2.836], [-4.614, 4.44, -2.836], [-4.614, -2.664, -2.205], [-6.152, 0.0, -2.205], [-3.076, 0.0, -2.205], [-4.614, 2.664, -2.205], [0.0, 0.0, -2.205], [-1.538, 2.664, -2.205], [-3.076, 5.327, -2.205], [-4.614, -2.664, -0.312], [-6.152, 0.0, -0.312], [-3.076, 0.0, -0.312], [-4.614, 2.664, -0.312], [0.0, 0.0, -0.312], [-1.538, 2.664, -0.312], [-3.076, 5.327, -0.312], [-6.152, -3.552, 0.312], [-1.538, 4.44, 0.312], [-4.614, -0.888, 0.312], [-6.152, 1.776, 0.312], [-1.538, -0.888, 0.312], [-3.076, 1.776, 0.312], [-4.614, 4.44, 0.312], [-6.152, -3.552, 2.199], [-1.538, 4.44, 2.199], [-4.614, -0.888, 2.199], [-6.152, 1.776, 2.199], [-1.538, -0.888, 2.199], [-3.076, 1.776, 2.199], [-4.614, 4.44, 2.199], [-1.538, 0.888, 2.83], [-3.076, 3.552, 2.83], [-6.152, -1.776, 2.83], [-1.538, 6.215, 2.83], [-3.076, -1.776, 2.83], [-4.614, 0.888, 2.83], [-6.152, 3.552, 2.83], [-1.545, 0.895, 4.719], [-3.072, 3.55, 4.726], [-6.142, -1.769, 4.719], [-1.537, 6.22, 4.726], [-3.077, -1.778, 4.725], [-4.612, 0.889, 4.725], [-6.153, 3.544, 4.72], [-6.153, -3.547, 5.331], [-1.527, 4.442, 5.341], [-4.606, -0.879, 5.361], [-6.144, 1.77, 5.36], [-1.543, -0.879, 5.339], [-3.083, 1.776, 5.364], [-4.617, 4.43, 5.34], [-6.154, -3.544, 7.199], [-1.541, -0.875, 7.218], [-4.619, 4.427, 7.219], [-1.524, 4.441, 7.222], [-6.139, 1.764, 7.262], [-4.599, -0.875, 7.268], [-3.088, 1.776, 7.276], [-3.078, 5.33, 7.794], [-7.681, 2.676, 7.827], [-4.617, -2.668, 7.839], [-1.533, 2.664, 7.852], [-6.147, -0.015, 7.914], [-3.053, 0.003, 7.922], [-4.626, 2.676, 7.926], [-3.082, 5.346, 9.638], [-6.124, -5.292, 9.673], [-4.626, -2.671, 9.695], [-1.536, 2.664, 9.728], [-6.152, -0.042, 9.869], [-3.018, 0.002, 9.902], [-4.639, 2.695, 9.898], [-1.644, 4.419, 10.348], [-1.374, -0.944, 10.394], [-4.603, 4.576, 10.426], [-3.052, 1.834, 10.422], [-6.244, 1.756, 10.466], [-4.557, -0.968, 10.465], [-6.14, -3.55, 10.459], [-3.013, 5.029, 12.381], [-4.13, -2.268, 12.42], [-1.539, 7.202, 12.412], [-2.258, 2.805, 12.714], [-6.346, -3.534, 12.712], [-6.306, -0.497, 12.801], [-2.618, -0.069, 12.796], [-5.168, 3.065, 12.859], [-2.894, -2.354, 14.546], [-2.124, 6.128, 14.57], [-2.887, 3.909, 14.632], [-5.947, -4.994, 14.632], [-5.18, -2.766, 14.665], [-3.656, 1.67, 14.725], [-1.353, 2.094, 14.748], [-4.425, -0.553, 14.845], [-5.945, 1.254, 14.863], [-5.184, 3.507, 16.157], [-6.79, -1.01, 16.132], [-2.07, -0.16, 16.12], [-2.635, 2.55, 16.888], [-4.159, -1.901, 16.873], [-7.264, 1.676, 16.876], [-6.23, -3.654, 17.606], [-3.138, 5.216, 17.63], [-4.68, 0.772, 17.582], [-1.604, 3.446, 19.042], [-3.138, -0.999, 19.027], [-6.219, 2.558, 19.014], [-2.377, 1.221, 19.02], [-3.908, -3.218, 19.036], [-6.987, 0.337, 19.025], [-3.912, 2.997, 19.043], [-5.446, -1.44, 19.034], [-0.836, -0.551, 19.051], [-5.203, 3.44, 21.054], [-6.724, -0.992, 21.055], [-2.127, -0.1, 21.056], [-6.216, -3.659, 21.068], [-3.14, 5.219, 21.07], [-4.678, 0.78, 21.057], [-2.62, 2.545, 21.073], [-4.163, -1.885, 21.073], [-7.228, 1.672, 21.07], [-6.218, 2.556, 23.102], [-1.604, 3.444, 23.096], [-3.142, -0.994, 23.097], [-3.909, -3.215, 23.098], [-6.986, 0.337, 23.094], [-2.369, 1.226, 23.103], [-3.91, 3.001, 23.08], [-5.449, -1.441, 23.087], [-0.834, -0.552, 23.079], [-6.217, -3.658, 24.529], [-3.14, 5.221, 24.513], [-4.679, 0.781, 24.521], [-5.184, 3.448, 25.25], [-6.741, -0.99, 25.251], [-2.115, -0.115, 25.252], [-2.624, 2.543, 25.989], [-4.181, -1.878, 25.981], [-7.23, 1.68, 25.986], [-4.146, 4.342, 27.388], [-5.724, -0.097, 27.441], [-1.079, 0.752, 27.444], [-4.906, 2.128, 27.444], [-6.493, -2.319, 27.442], [-1.858, -1.458, 27.387], [-4.901, -4.084, 27.453], [-1.87, 4.788, 27.402], [-3.388, 0.307, 27.456]]}}], "notes_on_the_results": {"notes": ["the search could add or remove atoms at the chemical potentials given, as if from a reservoir, and the interface energy includes what that gained; had the two crystals been their only source, with pure elements left over, the same cells would give 1.53 J/m², or less if those elements reacted in turn"]}, "run_times": ["structure search with the learned potential PET-MAD, 2 runs (222 to 272 atoms): 886 to 2,077 s each on 16 vCPUs (AMD EPYC, Intel Xeon).", "r²SCAN relaxation in our DFT code (222 atoms): 435 s on 16 vCPUs (Intel Xeon).", "r²SCAN single point in our DFT code (222 atoms): 5,646 s on 16 vCPUs (Intel Xeon)."]}